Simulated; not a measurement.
{"formula": "FeRu6P4", "space_group": "P-6m2", "property": "Mössbauer parameters", "of": {"nucleus": "99Ru"}, "method": {"name": "r²SCAN", "program": "dft", "known_error": "In our tests its isomer shifts missed 11 measured ones by 0.06 mm/s on average, of a range of 1.9."}, "notes": ["The parameters are for atoms at rest. Velocities are for the γ ray of 89.4 keV. The coupling is eQVzz, for the excited level's tabulated quadrupole moment Q of +231 mb (Stone, IAEA, INDC(NDS)-0833, 2021). A site's number counts its element's sites in the structure's order.", "The hyperfine field rests on the calculated magnetic order, leaves out its orbital and dipolar parts, which can be as large, and isn't given as a value. In our tests on two oxides, with parallel spins, it was 0.9 and 2.9 times the measured one.", "The isomer shift is against Ru metal, from the density at the nucleus by a straight line that is fitted to the measured shifts of 11 sites. Four of those are complex ions, which we calculated in salts of our own choice. We haven't compared this nucleus's calculated couplings with measured ones.", "The gradients are those of the magnetic state, whose order, uneven filling of the orbitals or slight distortion can give a site a gradient or an asymmetry that the structure's symmetry forbids.", "The remaining notes are on the crystal's structure and ground state.", "r²SCAN puts the magnetic metals Cr, Fe and Co too low in energy beside many of their compounds, so one that has been made can seem unstable, most of all where that element is among its competing phases.", "r²SCAN can give a metal moments that are too large, or that the real one lacks, and can choose the wrong order."], "caution": "The crystal's structure or ground state is in some doubt; see the notes after the results.", "structure": {"cell": {"a": 6.913, "c": 3.561}, "sites": [["Fe", "1a", 0, 0, 0], ["Ru", "3j", 0.5357, 0.4643, 0], ["Ru", "3k", 0.191, 0.809, 0.5], ["P", "1c", "1/3", "2/3", 0], ["P", "3k", 0.8123, 0.1877, 0.5]], "relaxed_in": "r²SCAN", "starting_structure": "a calculated one from the Alexandria database"}, "values": {"sites": {"Ru1": {"isomer_shift_mm_per_s": -0.42, "quadrupole_coupling_mm_per_s": -0.51, "Vzz_1e21_V_per_m2": -6.53, "asymmetry": 0.79, "Vzz_axis": "at right angles to c (towards a neighbouring P)", "contact_hyperfine_field_T": null}, "Ru2": {"isomer_shift_mm_per_s": -0.44, "quadrupole_coupling_mm_per_s": -0.57, "Vzz_1e21_V_per_m2": -7.39, "asymmetry": 0.6, "Vzz_axis": "at right angles to c", "contact_hyperfine_field_T": null}}, "mean_isomer_shift_mm_per_s": -0.43}, "ground_state": {"method": "r²SCAN", "program": "dft", "energy_above_hull_meV_per_atom": 64, "magnetic_order": "antiferromagnetic", "kind_of_order_is_decided_in_this_method": false}, "notes_on_the_results": {"notes": ["At Ru1 the calculation gives a contact hyperfine field of size 2.0 T.", "At Ru2 the calculation gives a contact hyperfine field of zero.", "By Löwdin's projections, Ru1's d orbitals hold 7.42 electrons, and dxy + dx²−y² − (dxz + dyz)/2 − dz² is −0.02, with z along the axis of Vzz; Ru2's d orbitals hold 7.50 electrons, and dxy + dx²−y² − (dxz + dyz)/2 − dz² is +0.08, with z along the axis of Vzz. These counts move charge from anions to cations, so they compare only between sites with like neighbours, and to about 0.03 electron. A positive imbalance makes Vzz more positive, but uneven p orbitals, which aren't counted, often outweigh it.", "The remaining notes are on the crystal's structure and ground state.", "The magnetic order is undecided, since the lowest states are too close to rank with confidence."]}, "run_times": {"this_property": ["r²SCAN single point with electric field gradients, 2 runs (22 atoms, spin-polarised): 49 s (9×9×9 k-mesh) and 51 s (7×7×7 k-mesh) on 16 vCPUs.", "r²SCAN single point (22 atoms, 7×7×7 k-mesh, spin-polarised): 37 s on 16 vCPUs (AMD EPYC).", "Together these used 37 vCPU-minutes."]}}